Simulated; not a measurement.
{"formula": "CuIn2Se3S", "space_group": "P1", "property": "Bader charges", "method": {"name": "r²SCAN+rVV10, with Bader's analysis of the density", "program": "our DFT code", "known_error": "In our tests on over 100 crystals, our DFT code's and VASP's mean charges of an element differed by 0.01 e in the median, and by about 0.3 e at most, in perchlorates, where our DFT code's match a calculation with all the electrons."}, "notes": ["A Bader charge is not an oxidation state: in a salt it's usually smaller, and in an alloy it also counts how the atoms share the space.", "Our own script averages the atoms' charges, and gives any maximum of the density on a bond between two like atoms of a non-metal or metalloid to those atoms.", "Electrons between the atoms, as in an electride, count as an atom's unless the density has a maximum there."], "structure": {"cell": {"a": 5.543, "b": 5.551, "c": 6.858, "alpha": 66.82, "beta": 66.46, "gamma": 89.8}, "sites": [["Cu", "1a", 0, 0, 0], ["In", "1a", 0.5098, 0.4853, 0.0044], ["In", "1a", 0.7593, 0.2386, 0.5127], ["Se", "1a", 0.1411, 0.06, 0.2678], ["Se", "1a", 0.3426, 0.8582, 0.7431], ["Se", "1a", 0.6158, 0.6538, 0.2698], ["S", "1a", 0.9146, 0.3668, 0.7573]], "relaxed_in": "r²SCAN+rVV10", "starting_structure": "a calculated one from the Open Quantum Materials Database"}, "values": {"mean_charges_e": {"Cu": 0.51, "In": 1.14, "Se": -0.65, "S": -0.84}, "mean_basin_volumes_Å3": {"Cu": 14.4, "In": 20.1, "Se": 30.8, "S": 27.9}}, "ground_state": {"method": "r²SCAN+rVV10", "program": "our DFT code", "energy_above_hull_meV_per_atom": 70, "magnetic_order": "none"}, "run_times": {"this_property": ["Our DFT code, r²SCAN+rVV10 single point with Bader charges (7 atoms, 567 k-points): 38 s on 16 vCPUs (AMD EPYC)."]}}